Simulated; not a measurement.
{"formula": "NiSnF4", "space_group": "P-1", "property": "Bader charges", "method": {"name": "r²SCAN+U (U = 2.4 eV on Ni), with Bader's analysis of the density", "program": "our DFT code", "known_error": "In our tests on over 100 crystals, our DFT code's and VASP's mean charges of an element differed by 0.01 e in the median, and by about 0.3 e at most, in perchlorates, where our DFT code's match a calculation with all the electrons."}, "notes": ["A Bader charge is not an oxidation state: in a salt it's usually smaller, and in an alloy it also counts how the atoms share the space.", "Our own script averages the atoms' charges, and gives any maximum of the density on a bond between two like atoms of a non-metal or metalloid to those atoms.", "The values leave out spin–orbit coupling.", "The remaining notes are on the crystal's structure and ground state.", "In our tests on five chlorides and bromides, the gap in r²SCAN with a U was up to 1.5 eV too narrow. We have tested no fluoride, whose gap may be several eV too narrow.", "r²SCAN+U can choose the wrong magnetic order, or give one to a crystal that really has none."], "structure": {"cell": {"a": 4.989, "b": 5.419, "c": 6.609, "alpha": 73.2, "beta": 70.74, "gamma": 89.8}, "sites": [["Ni", "1a", 0, 0, 0], ["Ni", "1e", 0.5, 0.5, 0], ["Sn", "2i", 0.2326, 0.7323, 0.57], ["F", "2i", 0.0181, 0.9698, 0.3072], ["F", "2i", 0.1855, 0.4514, 0.3014], ["F", "2i", 0.2354, 0.3476, 0.8818], ["F", "2i", 0.3484, 0.8292, 0.8785]], "relaxed_in": "r²SCAN+U (U = 2.4 eV on Ni)", "starting_structure": "a calculated one from the Alexandria database"}, "values": {"mean_charges_e": {"Ni": 1.5, "Sn": 1.62, "F": -0.78}, "mean_basin_volumes_Å3": {"Ni": 8.9, "Sn": 19.9, "F": 12.9}}, "ground_state": {"method": "r²SCAN+U", "program": "our DFT code", "energy_above_hull_meV_per_atom": 20, "magnetic_order": "antiferromagnetic"}, "run_times": {"this_property": ["Our DFT code, r²SCAN+U single point with Bader charges (24 atoms, 144 k-points, spin-polarised): 49 s on 16 vCPUs (AMD EPYC)."]}}